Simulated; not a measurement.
{"formula": "V3Ru4Ge", "space_group": "R-3m", "property": "magnetic moments under pressure", "method": {"name": "r²SCAN, from cells of slightly less and more volume with the shape and atoms relaxed, at 0 K", "program": "dft", "known_error": "In our tests of r²SCAN on three strongly magnetic metals, the net moment's fall with pressure was within 12% of the measured one in two of them, but three times too small in YFe₂, and in 29 crystals whose d ln m/d ln V was 1 or more, another meta-GGA found no magnetic order in half, and typically differed by a factor of two in the rest."}, "notes": ["The remaining notes are on the crystal's structure and ground state.", "r²SCAN can give a metal moments that are too large, or that the real one lacks, and can choose the wrong order."], "caution": "Some of these results are doubtful; see the notes after them.", "structure": {"cell": {"a": 4.212, "c": 20.867}, "sites": [["V", "3a", 0, 0, 0], ["V", "6c", 0, 0, 0.2531], ["Ru", "6c", 0, 0, 0.1257], ["Ru", "6c", 0, 0, 0.3773], ["Ge", "3b", 0, 0, 0.5]], "relaxed_in": "r²SCAN", "starting_structure": "a guess, made by putting other elements into another crystal's structure, and relaxing or resizing it with learned potentials"}, "values": {"log_moment_slope_with_log_volume": null, "hydrostatic_bulk_modulus_GPa": 249}, "ground_state": {"method": "r²SCAN", "program": "dft", "energy_above_hull_meV_per_atom": 2, "magnetic_order": "ferromagnetic"}, "notes_on_the_results": {"notes": ["With 2% less and more volume (steps of 0.02 in ln V), and the shape and atoms relaxed, in the same magnetic order, the pressure changes by +5.33 and −4.64 GPa, which is a bulk modulus of 249 GPa. Each 1% of volume changes a by 0.35% and c by 0.31%.", "The integral of the spin density's size, which is 0.32 μB per atom, changes by −10.24% when squeezed and by +20.42% when stretched. Those make no single slope, as where the spin state changes. The squeezed side alone gives a d ln m/d ln V of 5.12 and the stretched side 10.21, and neither counts as a result."]}, "run_times": {"this_property": ["r²SCAN relaxation in a fixed cell, 7 runs (8 atoms, 864 k-points, spin-polarised): from 14 s (3 steps) to 29 s (4 steps) on 16 vCPUs, summing to 2.4 min."]}}